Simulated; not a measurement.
{"formula": "Pd2As", "space_group": "Cmc2_1", "property": "surface energy and work function", "of": {"face": "(1 0 0)", "termination": "Pd2As, with Pd2As at 1.69 Å beneath it as cut"}, "method": {"name": "r²SCAN on a slab", "program": "dft", "known_error": "In our r²SCAN tests, work functions were 0.2 eV too low on average and up to 0.7 (37 faces of 16 crystals), and five elements' mean surface energies within 21% of measurement; compounds' are untested."}, "notes": ["The surface stress is rough: in our test on one face of a metal, it went from 0.8 to 1.9 N/m with the mesh and the thickness.", "The cut breaks 21.6 Pd–As (2.48 to 2.89 Å) and 18.0 Pd–Pd (2.86 to 2.90 Å) bonds per nm², for the two new faces together.", "The slab is bare and stoichiometric. A learned potential (PET-OMat) chose its cut and starting positions, from which r²SCAN relaxed it, with its middle held. A reconstruction may have been missed, and no other thickness was tried."], "values": {"surface_energy_J_per_m2": 1.07, "work_function_eV": 4.76, "tensile_surface_stress_averaged_over_directions_N_per_m": 0.9, "outer_atoms_move_out_from_slab_middle_A": {"Pd": {"least": -0.28, "greatest": -0.1}, "As": {"least": -0.02, "greatest": 0.08}}}, "structure": {"cell": {"a": 3.384, "b": 16.879, "c": 6.575}, "sites": [["Pd", "4a", 0, 0.04, 0], ["Pd", "4a", 0, 0.1677, 0.3727], ["Pd", "4a", 0, 0.3233, 0.5218], ["Pd", "4a", 0, 0.4161, 0.159], ["As", "4a", 0, 0.2016, 0.7533], ["As", "4a", 0, 0.4414, 0.7866]], "relaxed_in": "r²SCAN", "starting_structure": "a measured one from the Crystallography Open Database", "slab": {"atoms": 84, "thickness_A": 11.8, "surface_cell": {"a": 6.57, "b": 16.88, "gamma": 90.0}}}, "ground_state": {"method": "r²SCAN", "program": "dft", "energy_above_hull_meV_per_atom": 1, "magnetic_order": "none"}, "run_times": {"this_property": ["The learned potential PET-OMat, first guess at the structure, which DFT may not use (12 atoms): 9 s on 4 vCPUs (AMD EPYC).", "The learned potential PET-OMat, screening and relaxations of candidate slabs, 3 runs (at most 112 atoms): from 60 s (1 face) to 6.6 min (15 faces) on 16 vCPUs (AMD EPYC), summing to 9.0 min.", "r²SCAN relaxation in a fixed cell, 4 runs (cell with vacuum): from 49 s (24 atoms, 66 k-points, 5 steps) to 3.8 min (84 atoms, 18 k-points, 6 steps) on 16 vCPUs (AMD EPYC), summing to 7.3 min.", "r²SCAN single point, 7 runs: from 52 s (24 atoms, 144 k-points, cell with vacuum) to 4.9 min (84 atoms, 36 k-points, cell with vacuum) on 16 vCPUs (AMD EPYC), summing to 13 min.", "Together these used 7.9 vCPU-hours.", "These runs were for 4 cuts of its faces together."]}}